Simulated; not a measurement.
{"formula": "RbPu3F10", "space_group": "C2/m", "property": "relaxed structure and formation energy", "method": {"name": "r²SCAN+U (U = 1 eV on Pu)", "program": "dft", "known_error": "On 18 oxides and halides of Np and Pu in our tests, each left out of the fit of its elements' energies, it missed measured formation enthalpies by 0.04 eV per atom on average, but, partly against estimated enthalpies, it put some halides 0.05 to 0.27 too low."}, "notes": ["A learned potential took the relaxation's first steps, and DFT finished it. No distortion of lower symmetry was looked for, except any that an order of spins or orbitals brings, so the crystal may be unstable against one.", "The values with spin–orbit coupling rest on a further run, with no atom moved and the spins started along c. All the others leave it out.", "The hull is built from a list of measured and predicted phases of these elements, in the same method. Most of those were relaxed by a learned potential and then loosely by DFT, which in a few left the potential's cell as it was.", "The energies of the metals with a U, and of O₂, F₂ and Cl₂, each have a shift that is fitted to measured formation enthalpies.", "The density takes Pu's mass number as 244.", "A label such as Pu1 counts that element's sites, in the structure's order.", "The formation energy is relative to bcc Rb, Pu's fitted energy and F₂'s fitted energy.", "Our list of phases has no other structure of this formula, so none was compared.", "The moments on plutonium are the spins alone, without the orbital moment, which opposes the spin and is usually as large or larger. The real moments on plutonium, and their order, may be quite different, or they may vanish. With five 5f electrons plutonium's real moment is about 1 μB at most, and with six it is zero, so a larger spin here doesn't mean a larger real moment.", "Plutonium has no stable isotope, so this crystal is radioactive.", "The formation energy isn't corrected for spin–orbit coupling.", "In our tests on NpO₂ and PuO₂, the gap in r²SCAN+U was 0.9 to 1.4 eV too narrow (against the measured gaps in McCleskey et al., J. Appl. Phys. 113, 013515, 2013).", "With spin–orbit coupling a gap in r²SCAN+U is usually too narrow, so it needn't be nearer the real one than the gap without.", "r²SCAN+U can choose the wrong magnetic order, or give one to a crystal that really has none."], "caution": "Some of these results are doubtful; see the notes after them.", "structure": {"cell": {"a": 14.866, "b": 8.58, "c": 8.595, "beta": 125.19}, "sites": [["Rb", "4i", 0.2489, 0, 0.2514], ["Pu", "4i", 0.2388, 0, 0.724], ["Pu", "8j", 0.0082, 0.2401, 0.7486], ["F", "4g", 0, 0.1686, 0], ["F", "4i", 0.1081, 0, 0.3804], ["F", "4i", 0.113, 0, 0.8392], ["F", "4i", 0.4949, 0, 0.6641], ["F", "8j", 0.1116, 0.2242, 0.609], ["F", "8j", 0.1649, 0.3272, 0.3304], ["F", "8j", 0.1705, 0.3374, 0.006]], "relaxed_in": "r²SCAN+U (U = 1 eV on Pu)", "before_relaxation": {"source": "a calculated one from the Alexandria database", "space_group": "Fm-3m", "cell": {"a": 12.209}, "sites": [["Rb", "8c", 0.25, 0.25, 0.25], ["Pu", "24e", 0.2601, 0, 0], ["F", "32f", 0.3878, 0.3878, 0.3878], ["F", "48h", 0, 0.165, 0.165]]}}, "values": {"formation_energy_eV_per_atom": -4.008, "energy_above_hull_meV_per_atom": 41, "band_gap_eV": 1.68, "gap_is_direct": false, "least_direct_gap_eV": 1.7, "density_g_per_cm3": 7.47, "volume_Å3_per_atom": 16.0, "magnetic_order": "ferromagnetic", "kind_of_order_is_decided_in_this_method": false, "net_moment_μB_per_formula_unit": 15.0, "band_gap_with_spin_orbit_eV": 1.56, "dimensions_of_bonding": 3, "is_polar": false, "nearest_neighbours_Å": {"Pu–F": 2.29, "Rb–F": 2.88}, "neighbours": {"Rb": "16 F (4 at 2.88 to 2.91 and 12 at 3.30 to 3.44 Å)", "Pu1 and Pu2": "8 F at 2.29 to 2.57 Å [PuF₈ square antiprism]", "F1, F4, F6 and F7": "2 Pu at 2.29 to 2.37 Å (148 to 149° apart) and 2 Rb at 3.30 to 3.44 Å", "F2, F3 and F5": "3 Pu at 2.42 to 2.57 Å and 1 Rb at 2.88 to 2.91 Å"}, "lowest_mixture_of_other_formulas": [{"formula": "PuF3", "space_group": "P6_3cm", "share_of_atoms": 0.571, "formation_energy_eV_per_atom": -4.229, "structure_is_by_analogy": true}, {"formula": "RbPuF4", "space_group": "Pnma", "share_of_atoms": 0.429, "formation_energy_eV_per_atom": -3.809, "structure_is_by_analogy": true}], "energy_above_that_mixture_meV_per_atom": 41}, "notes_on_the_results": {"notes": ["The lowest orders that were compared lie within 1 meV per magnetic atom of each other, so in this method the crystal would order only below about 10 K, if at all, unless other pairs of spins couple more strongly.", "The crystal's relaxation began in space group Fm-3m with 28 atoms in the primitive cell, and didn't keep that symmetry.", "Through its 8 F, each Pu shares edges with 4 Pu, and corners with 4 Pu. That count leaves out Rb.", "The magnetic order is undecided, since the lowest states are too close to rank with confidence.", "Occupations of the f shells' natural orbitals, out of 1 for each spin, with U = 1 eV on Pu: Pu2, majority 0.99 × 5, 0.04 × 2 and minority 0.03 × 2, 0.02 × 4, 0.01; Pu1, majority 0.99 × 5, 0.04 × 2 and minority 0.03 × 2, 0.02 × 4, 0.01. These 5f orbitals are found without spin–orbit coupling, which would mix them, so the real states are combinations of them.", "The electrons with a U may settle in several states, and this is the lowest that a search found in this cell. The orbitals with a U have less symmetry than the starting structure, and the atoms were free to follow. An order of f orbitals can distort a crystal far more here than it really does.", "The band gap is indirect, from the zone-boundary point k = (0.5, 0.5, −0.5) to a point near k = (0, 0.52, 0). Both edges of the gap belong to the majority spin. The least direct gap within one spin lies at a point near k = (0.08, 0.52, −0.26). Here k is in the reciprocal axes of the conventional cell."]}, "run_times": {"relaxation_and_ground_state": ["The learned potential PET-OMat, first guess at the structure, which DFT may not use (28 atoms): 12 s on 4 vCPUs (Intel Xeon).", "r²SCAN+U single point, 2 runs (28 atoms, 3×3×3 k-mesh, spin-polarised): 75 s to 3.8 min each on 4 vCPUs (Intel Xeon).", "r²SCAN+U single point, 35 runs (spin-polarised): from 39 s (28 atoms, 3×3×3 k-mesh, light settings) to 9.3 min (56 atoms, 12 k-points, light settings) on 16 vCPUs, summing to 2.5 h.", "r²SCAN+U search for the lowest filling of the orbitals, 3 runs (28 atoms, spin-polarised, light settings): from 8.5 min (8 k-points) to 46 min (2×2×2 k-mesh) on 4 vCPUs (Intel Xeon), summing to 67 min.", "r²SCAN+U relaxation, with its SCF unconverged, 3 runs (spin-polarised): from 1.9 min (28 atoms, 3×3×3 k-mesh) to 22 min (56 atoms, 60 k-points) on 16 vCPUs, summing to 35 min.", "r²SCAN+U relaxation, 7 runs (28 atoms, spin-polarised): from 5.7 min (3×3×3 k-mesh, 14 steps) to 59 min (3×3×3 k-mesh, 12 steps) on 16 vCPUs, summing to 3.1 h.", "r²SCAN+U relaxation (56 atoms, 60 k-points, spin-polarised, 2 steps): 41 min on 32 vCPUs (Intel Xeon).", "r²SCAN+U single point with band energies, 3 runs (28 atoms, spin-polarised): from 2.7 min (3×3×3 k-mesh, bands at 19 k-points) to 8.3 min (120 k-points, bands at 97 k-points) on 16 vCPUs, summing to 14 min.", "r²SCAN+U+SOC single point with band energies (28 atoms, 3×3×3 k-mesh, bands at 19 k-points): 29 min on 16 vCPUs (Intel Xeon).", "r²SCAN+U+SOC single point with band energies (28 atoms, 3×3×3 k-mesh, with a search for the band edges over many further k-points): 77 min on 32 vCPUs (Intel Xeon).", "Together these used 178 vCPU-hours."]}}